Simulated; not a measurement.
{"formula": "MnGa2Br8", "space_group": "C2/m", "property": "Bader charges", "method": {"name": "r²SCAN+U+rVV10 (U = 1.7 eV on Mn), with Bader's analysis of the density", "program": "our DFT code", "known_error": "In our tests on over 100 crystals, our DFT code's and VASP's mean charges of an element differed by 0.01 e in the median, and by about 0.3 e at most, in perchlorates, where our DFT code's match a calculation with all the electrons."}, "notes": ["A Bader charge is not an oxidation state: in a salt it's usually smaller, and in an alloy it also counts how the atoms share the space.", "Our own script averages the atoms' charges, and gives any maximum of the density on a bond between two like atoms of a non-metal or metalloid to those atoms.", "The remaining notes are on the crystal's structure and ground state.", "In our tests on five chlorides and bromides, the gap in r²SCAN with a U was up to 1.5 eV too narrow.", "r²SCAN+U+rVV10 can choose the wrong magnetic order, or give one to a crystal that really has none."], "values": {"mean_charges_e": {"Mn": 1.36, "Ga": 1.4, "Br": -0.52}, "mean_basin_volumes_Å3": {"Mn": 12.4, "Ga": 12.6, "Br": 37.3}}, "structure": {"cell": {"a": 13.346, "b": 8.036, "c": 6.313, "beta": 92.99}, "sites": [["Mn", "2a", 0, 0, 0], ["Ga", "4i", 0.1782, 0, 0.6227], ["Br", "4i", 0.1747, 0, 0.2501], ["Br", "4i", 0.3428, 0, 0.7417], ["Br", "8j", 0.086, 0.2266, 0.7558]], "relaxed_in": "r²SCAN+U+rVV10 (U = 1.7 eV on Mn)", "starting_structure": "a calculated one, made by putting other elements into a structure from the Materials Project or the Crystallography Open Database and relaxing it with the learned potential PET-OMat"}, "ground_state": {"method": "r²SCAN+U+rVV10", "program": "our DFT code", "energy_above_hull_meV_per_atom": 0, "magnetic_order": "antiferromagnetic"}, "run_times": {"this_property": ["Our DFT code, r²SCAN+U+rVV10 single point with Bader charges (22 atoms, 72 k-points, spin-polarised): 70 s on 16 vCPUs (Intel Xeon)."]}}